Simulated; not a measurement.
{"material": "Os(0001) on ZrO₂(210) (polar orthorhombic hafnia structure)", "family": "metal films on oxides and halides", "design": {"metal": "Os(0001)", "substrate": "o-ZrO2(210)"}, "interface": "Os(0001) on ZrO₂(210) (polar orthorhombic hafnia structure)", "metal_structure": "hcp", "model": "A clean film on a clean face, at 0 K. It is strained to a common cell with at least six of its atoms to a layer, and never to a smaller one or a multiple of that, even where the two lattices match, so it usually meets the face at many different sites. The work of adhesion is the work to part them, or twice the metal's surface energy if that is less. The contact angle follows from it by the Young–Dupré equation.", "method": "r²SCAN+rVV10 with PAW at 450 eV, in the DFT code. The learned potential PET-MAD searched for the face's reconstruction and the film's placing, and DFT relaxed the lowest that it found, with the ceramic's lower half held and the film's outer layers rigid. There is no dipole correction. Each material's crystal and surface energy, and an insulator's band edges, were calculated once beforehand, and aren't among this design's timed runs.", "check_against_measurements": {"summary": "The work of adhesion was compared with published wetting, mostly read at second hand (Harding 1970, Ogino 1973, Li 1992, Gladkikh 2015, and others). Nearly all is of liquid drops, whose works were divided by 0.78, the median ratio of the liquids' measured tensions to the calculated surface energies. On 46 pairs, changes were 0.73 J/m² off, against 0.84 for predicting none, but changes of substrate alone were no better than predicting none, and Fe, Co and Ni on silica came out about 1 J/m² too low. So the least change is supported only for a change of metal. A single contact angle, fitted to all pairs, does better, at 0.60. Pairs that reacted in the laboratory were left out, though some are allowed here, such as Ti on MgO. The angle was not scored, and the height and the barrier are unchecked. Three pairs that were found later, on Y₂O₃ and BaTiO₃, were missed by 0.4 to 0.6 J/m², and leave those figures nearly as they are. Only 16 of the listed crystals were compared, so the rest are unchecked, as are films of Sb, Bi and compounds.", "properties": {"work of adhesion": {"bar": "missed, with an error in a change of 0.73 J/m² where at most 0.45 was allowed, and 73% of signs right where 80% were needed", "least_change_taken_as_resolved": "0.8 J/m²"}}, "failed": {"a work of adhesion's change between two substrates": "an error in a change of 0.68 J/m², against a bar of 0.45 and 0.60 for predicting no change"}}, "known_limit": "The work to part is the strained film's, while the metal's surface energy is the unstrained one. The contact angle, the cap on the work of adhesion and any interface energy therefore mix the two, and may be biased where the strain changes the film's area by over 5%, as it does in this cell. The size of that bias wasn't calculated.", "work_of_adhesion_J_per_m2": 1.53, "work_to_part_J_per_m2": 1.53, "work_to_part_before_sides_relax_J_per_m2": 2.02, "work_to_part_by_PET_MAD_J_per_m2": 1.13, "given_back_as_sides_relax_J_per_m2": {"film": 0.08, "ceramic": 0.4}, "contact_angle_degrees": 125, "metal_surface_energy_J_per_m2": 3.64, "ceramic_surface_energy_mean_of_both_faces_J_per_m2": 1.75, "first_layer_above_highest_ceramic_atom_angstrom": 1.81, "first_layer_to_nearest_ceramic_atom": {"Os–O": {"least_angstrom": 2.03, "mean_angstrom": 2.81, "film_atoms": 17, "film_atoms_near_the_least": 5, "near_means_within_angstrom": 0.35}, "Os–Zr": {"least_angstrom": 2.7, "mean_angstrom": 3.27, "film_atoms": 17, "film_atoms_near_the_least": 7, "near_means_within_angstrom": 0.35}}, "in_the_top_angstrom_of_a_cell_of_the_bare_face": "4 O and 2 Zr", "area_angstrom2": 116.1, "film_principal_strains": [0.0643, -0.0065], "angle_as_laid_between_film_shortest_in_plane_bond_and_face_shortest_repeat_degrees": 14.0, "k_mesh": [3, 2, 1], "electron_barrier_with_HSE06_edges_eV": 2.39, "ceramic_HSE06_gap_on_its_mesh_eV": 5.52, "barrier_range_over_the_middle_atoms_eV": 0.6, "barrier_definition": "The bulk's HSE06 conduction edge, lined up on the electrostatic potential at the slab's middle atoms, less the slab's r²SCAN+rVV10 Fermi level. The range is the span of those atoms' line-ups. That span is between single sites of a thin, relaxed slab, and isn't the mean's error. In 173 test designs the innermost atoms alone moved the mean by at most about 0.25 eV.", "bulk_HSE06_and_r2SCAN_edges_seconds_on_16_CPUs": 137, "crystals": ["ZrO₂ is indexed in Pca21, with a = 5.271 Å, b = 5.061 Å, c = 5.084 Å, as DFT relaxed it. It started from the Materials Project's entry mp-556605, which PET-MAD relaxed first."], "structure_relaxed_by_PET_MAD": {"cell_angstrom": [[0.0, -10.169, 0.0], [11.413, -5.084, 0.0], [0.0, 0.0, 28.255]], "elements": ["O", "O", "Zr", "Zr", "Zr", "Zr", "O", "O", "O", "O", "O", "O", "O", "O", "O", "O", "O", "O", "Zr", "Zr", "Zr", "Zr", "O", "O", "O", "O", "Zr", "Zr", "Zr", "Zr", "O", "O", "O", "O", "O", "O", "O", "O", "O", "O", "O", "O", "Zr", "Zr", "Zr", "Zr", "O", "O", "O", "O", "Zr", "Zr", "Zr", "Zr", "O", "O", "O", "O", "O", "O", "O", "O", "O", "O", "O", "O", "Zr", "Zr", "Zr", "Zr", "O", "O", "O", "O", "Zr", "Zr", "Zr", "Zr", "O", "O", "O", "O", "O", "O", "O", "O", "O", "O", "O", "O", "Zr", "Zr", "Zr", "Zr", "O", "O", "Os", "Os", "Os", "Os", "Os", "Os", "Os", "Os", "Os", "Os", "Os", "Os", "Os", "Os", "Os", "Os", "Os", "Os", "Os", "Os", "Os", "Os", "Os", "Os", "Os", "Os", "Os", "Os", "Os", "Os", "Os", "Os", "Os", "Os", "Os", "Os", "Os", "Os", "Os", "Os", "Os", "Os", "Os", "Os", "Os", "Os", "Os", "Os", "Os", "Os", "Os", "Os", "Os", "Os", "Os", "Os", "Os", "Os", "Os", "Os", "Os", "Os", "Os", "Os", "Os", "Os", "Os", "Os"], "positions_angstrom": [[10.272, -9.264, 5.537], [10.272, -14.348, 5.537], [0.223, -8.08, 6.309], [0.223, -2.996, 6.309], [5.986, -10.02, 6.143], [5.986, -4.936, 6.143], [4.438, -8.983, 5.5], [4.438, -3.899, 5.5], [7.579, -8.811, 6.306], [7.579, -3.727, 6.306], [7.705, -6.22, 6.546], [7.705, -11.305, 6.546], [1.831, -9.231, 6.485], [1.831, -4.147, 6.485], [1.883, -6.706, 6.622], [1.883, -1.622, 6.622], [5.22, -6.67, 6.89], [5.22, -11.754, 6.89], [3.53, -7.872, 6.917], [3.53, -2.788, 6.917], [9.207, -10.059, 7.046], [9.207, -4.975, 7.046], [10.495, -6.694, 7.254], [10.495, -11.778, 7.254], [5.668, -9.215, 7.963], [5.668, -4.131, 7.963], [7.072, -7.538, 7.973], [7.072, -12.623, 7.973], [1.585, -10.334, 8.22], [1.585, -5.25, 8.22], [11.138, -9.17, 8.043], [11.138, -14.254, 8.043], [3.166, -8.957, 8.626], [3.166, -3.873, 8.626], [3.269, -6.398, 8.846], [3.269, -11.482, 8.846], [8.581, -8.883, 8.72], [8.581, -13.968, 8.72], [8.648, -6.36, 9.026], [8.648, -11.444, 9.026], [0.803, -6.888, 9.332], [0.803, -1.804, 9.332], [10.329, -7.62, 9.271], [10.329, -12.704, 9.271], [4.773, -10.162, 9.559], [4.773, -5.077, 9.559], [5.906, -6.916, 9.575], [5.906, -12.0, 9.575], [1.319, -9.423, 10.318], [1.334, -4.331, 10.302], [2.504, -7.661, 10.357], [2.494, -2.581, 10.365], [8.403, -10.146, 10.61], [8.418, -5.063, 10.626], [6.518, -9.42, 10.591], [6.523, -4.34, 10.608], [10.039, -8.886, 10.889], [10.069, -13.97, 10.9], [10.185, -6.346, 11.261], [10.162, -11.424, 11.123], [4.041, -8.937, 11.074], [4.051, -3.851, 11.087], [4.14, -6.4, 11.296], [4.115, -11.484, 11.296], [7.673, -6.706, 11.876], [7.632, -11.775, 11.835], [5.794, -7.704, 11.626], [5.776, -2.617, 11.649], [0.305, -10.132, 11.935], [0.26, -5.054, 11.886], [1.612, -6.701, 11.957], [1.534, -1.674, 11.984], [8.32, -9.349, 12.739], [8.344, -4.287, 12.668], [9.49, -7.592, 12.83], [9.502, -12.659, 12.738], [3.843, -10.282, 12.921], [3.888, -5.256, 12.973], [2.073, -9.229, 12.956], [2.129, -4.211, 13.049], [5.49, -9.165, 13.208], [5.532, -4.082, 13.254], [5.565, -6.615, 13.374], [5.437, -11.694, 13.447], [11.06, -8.761, 13.242], [11.019, -13.881, 13.32], [11.107, -6.269, 13.971], [11.023, -11.383, 13.558], [3.103, -6.625, 14.317], [2.842, -1.267, 14.337], [1.237, -7.554, 13.827], [1.288, -2.533, 13.921], [7.028, -10.512, 13.803], [7.087, -5.403, 13.756], [8.448, -6.928, 14.496], [8.243, -12.204, 14.323], [11.794, -18.763, 16.43], [11.124, -16.072, 16.221], [10.551, -13.292, 16.374], [9.8, -10.55, 16.408], [9.071, -18.015, 16.339], [14.515, -19.217, 16.409], [13.97, -16.499, 16.342], [13.18, -13.852, 16.427], [12.41, -11.2, 16.435], [17.177, -19.839, 16.345], [16.556, -17.18, 16.373], [15.883, -14.464, 16.394], [15.099, -21.95, 16.305], [19.953, -20.386, 16.376], [19.295, -17.688, 16.298], [18.518, -15.004, 16.437], [17.79, -22.59, 16.408], [12.977, -19.776, 18.492], [12.307, -17.066, 18.395], [11.592, -14.457, 18.423], [10.928, -11.732, 18.466], [10.236, -19.201, 18.465], [15.638, -20.409, 18.434], [14.998, -17.674, 18.44], [14.326, -14.994, 18.468], [13.654, -12.282, 18.448], [18.33, -20.954, 18.42], [17.693, -18.27, 18.421], [16.974, -15.618, 18.469], [16.299, -12.898, 18.442], [9.638, -16.498, 18.42], [8.935, -13.778, 18.42], [19.678, -16.204, 18.448], [19.02, -23.625, 18.47], [11.833, -18.671, 20.599], [11.161, -15.98, 20.599], [10.49, -13.288, 20.599], [9.819, -10.596, 20.599], [9.147, -18.073, 20.599], [14.518, -19.269, 20.599], [13.847, -16.578, 20.599], [13.175, -13.886, 20.599], [12.504, -11.194, 20.599], [17.204, -19.868, 20.599], [16.532, -17.176, 20.599], [15.861, -14.484, 20.599], [15.189, -21.961, 20.599], [19.889, -20.466, 20.599], [19.218, -17.774, 20.599], [18.546, -15.082, 20.599], [17.875, -22.559, 20.599], [12.952, -19.768, 22.755], [12.28, -17.076, 22.755], [11.609, -14.384, 22.755], [10.938, -11.693, 22.755], [10.266, -19.17, 22.755], [15.637, -20.366, 22.755], [14.966, -17.674, 22.755], [14.294, -14.983, 22.755], [13.623, -12.291, 22.755], [18.322, -20.964, 22.755], [17.651, -18.272, 22.755], [16.98, -15.581, 22.755], [16.308, -12.889, 22.755], [9.595, -16.478, 22.755], [8.924, -13.786, 22.755], [19.665, -16.179, 22.755], [18.994, -23.656, 22.755]]}, "structure_relaxed_by_DFT": {"cell_angstrom": [[0.0, -10.169, 0.0], [11.413, -5.084, 0.0], [0.0, 0.0, 28.255]], "elements": ["O", "O", "Zr", "Zr", "Zr", "Zr", "O", "O", "O", "O", "O", "O", "O", "O", "O", "O", "O", "O", "Zr", "Zr", "Zr", "Zr", "O", "O", "O", "O", "Zr", "Zr", "Zr", "Zr", "O", "O", "O", "O", "O", "O", "O", "O", "O", "O", "O", "O", "Zr", "Zr", "Zr", "Zr", "O", "O", "O", "O", "Zr", "Zr", "Zr", "Zr", "O", "O", "O", "O", "O", "O", "O", "O", "O", "O", "O", "O", "Zr", "Zr", "Zr", "Zr", "O", "O", "O", "O", "Zr", "Zr", "Zr", "Zr", "O", "O", "O", "O", "O", "O", "O", "O", "O", "O", "O", "O", "Zr", "Zr", "Zr", "Zr", "O", "O", "Os", "Os", "Os", "Os", "Os", "Os", "Os", "Os", "Os", "Os", "Os", "Os", "Os", "Os", "Os", "Os", "Os", "Os", "Os", "Os", "Os", "Os", "Os", "Os", "Os", "Os", "Os", "Os", "Os", "Os", "Os", "Os", "Os", "Os", "Os", "Os", "Os", "Os", "Os", "Os", "Os", "Os", "Os", "Os", "Os", "Os", "Os", "Os", "Os", "Os", "Os", "Os", "Os", "Os", "Os", "Os", "Os", "Os", "Os", "Os", "Os", "Os", "Os", "Os", "Os", "Os", "Os", "Os"], "positions_angstrom": [[10.272, -9.264, 5.537], [10.272, -14.348, 5.537], [0.223, -8.08, 6.309], [0.223, -2.996, 6.309], [5.986, -10.02, 6.143], [5.986, -4.936, 6.143], [4.438, -8.983, 5.5], [4.438, -3.899, 5.5], [7.579, -8.811, 6.306], [7.579, -3.727, 6.306], [7.705, -6.22, 6.546], [7.705, -11.305, 6.546], [1.831, -9.231, 6.485], [1.831, -4.147, 6.485], [1.883, -6.706, 6.622], [1.883, -1.622, 6.622], [5.22, -6.67, 6.89], [5.22, -11.754, 6.89], [3.53, -7.872, 6.917], [3.53, -2.788, 6.917], [9.207, -10.059, 7.046], [9.207, -4.975, 7.046], [10.495, -6.694, 7.254], [10.495, -11.778, 7.254], [5.668, -9.215, 7.963], [5.668, -4.131, 7.963], [7.072, -7.538, 7.973], [7.072, -12.623, 7.973], [1.585, -10.334, 8.22], [1.585, -5.25, 8.22], [11.138, -9.17, 8.043], [11.138, -14.254, 8.043], [3.166, -8.957, 8.626], [3.166, -3.873, 8.626], [3.269, -6.398, 8.846], [3.269, -11.482, 8.846], [8.581, -8.883, 8.72], [8.581, -13.968, 8.72], [8.648, -6.36, 9.026], [8.648, -11.444, 9.026], [0.803, -6.888, 9.332], [0.803, -1.804, 9.332], [10.329, -7.62, 9.271], [10.329, -12.704, 9.271], [4.773, -10.162, 9.559], [4.773, -5.077, 9.559], [5.906, -6.916, 9.575], [5.906, -12.0, 9.575], [1.305, -9.422, 10.3], [1.318, -4.33, 10.273], [2.502, -7.676, 10.358], [2.491, -2.588, 10.368], [8.407, -10.128, 10.61], [8.416, -5.05, 10.623], [6.519, -9.408, 10.567], [6.524, -4.327, 10.574], [10.037, -8.879, 10.876], [10.071, -13.969, 10.896], [10.175, -6.343, 11.247], [10.157, -11.418, 11.115], [4.041, -8.939, 11.063], [4.045, -3.848, 11.064], [4.159, -6.402, 11.286], [4.139, -11.481, 11.294], [7.662, -6.671, 11.895], [7.618, -11.736, 11.836], [5.789, -7.716, 11.642], [5.778, -2.621, 11.651], [0.296, -10.142, 11.948], [0.266, -5.05, 11.883], [1.66, -6.671, 11.949], [1.566, -1.649, 11.962], [8.28, -9.27, 12.721], [8.3, -4.234, 12.629], [9.485, -7.545, 12.84], [9.498, -12.652, 12.729], [3.817, -10.318, 12.928], [3.841, -5.267, 12.949], [2.07, -9.219, 12.907], [2.109, -4.185, 12.983], [5.468, -9.19, 13.184], [5.508, -4.091, 13.179], [5.553, -6.629, 13.4], [5.429, -11.719, 13.495], [11.035, -8.749, 13.2], [11.007, -13.879, 13.328], [11.111, -6.254, 13.863], [11.053, -11.387, 13.542], [3.062, -6.578, 14.318], [2.822, -1.299, 14.318], [1.248, -7.577, 13.804], [1.247, -2.546, 13.918], [7.024, -10.508, 13.769], [7.041, -5.367, 13.715], [8.511, -6.729, 14.548], [8.279, -12.17, 14.308], [11.844, -18.779, 16.402], [11.186, -16.022, 16.244], [10.576, -13.292, 16.362], [9.846, -10.567, 16.383], [9.125, -18.039, 16.35], [14.557, -19.261, 16.386], [13.975, -16.509, 16.329], [13.202, -13.883, 16.396], [12.459, -11.18, 16.423], [17.182, -19.838, 16.337], [16.577, -17.191, 16.333], [15.91, -14.463, 16.375], [15.118, -21.978, 16.306], [19.925, -20.524, 16.327], [19.321, -17.696, 16.279], [18.545, -15.023, 16.411], [17.845, -22.594, 16.395], [13.008, -19.769, 18.456], [12.328, -17.082, 18.377], [11.635, -14.438, 18.392], [10.96, -11.738, 18.419], [10.272, -19.2, 18.425], [15.67, -20.416, 18.412], [15.01, -17.693, 18.394], [14.34, -15.008, 18.435], [13.674, -12.307, 18.419], [18.363, -20.952, 18.394], [17.72, -18.28, 18.38], [17.012, -15.616, 18.428], [16.324, -12.905, 18.403], [9.658, -16.502, 18.407], [8.946, -13.815, 18.37], [19.69, -16.218, 18.422], [19.041, -23.669, 18.443], [11.857, -18.679, 20.519], [11.186, -15.987, 20.519], [10.514, -13.295, 20.519], [9.843, -10.604, 20.519], [9.172, -18.08, 20.519], [14.542, -19.277, 20.519], [13.871, -16.585, 20.519], [13.2, -13.893, 20.519], [12.528, -11.202, 20.519], [17.228, -19.875, 20.519], [16.556, -17.183, 20.519], [15.885, -14.492, 20.519], [15.214, -21.968, 20.519], [19.913, -20.473, 20.519], [19.242, -17.782, 20.519], [18.57, -15.09, 20.519], [17.899, -22.567, 20.519], [12.976, -19.775, 22.674], [12.304, -17.084, 22.674], [11.633, -14.392, 22.674], [10.962, -11.7, 22.674], [10.29, -19.177, 22.674], [15.661, -20.374, 22.674], [14.99, -17.682, 22.674], [14.318, -14.99, 22.674], [13.647, -12.298, 22.674], [18.347, -20.972, 22.674], [17.675, -18.28, 22.674], [17.004, -15.588, 22.674], [16.333, -12.896, 22.674], [9.619, -16.486, 22.674], [8.948, -13.794, 22.674], [19.689, -16.186, 22.674], [19.018, -23.663, 22.674]]}, "run_times": ["search of a film's placings with PET-MAD (164 atoms): 199 s on 16 vCPUs (AMD EPYC).", "r²SCAN+rVV10 relaxation of a slab, 5 runs (68 to 164 atoms): 52 to 935 s each on 16 vCPUs (AMD EPYC, Intel Xeon).", "r²SCAN+rVV10 levels of a slab (164 atoms): 106 s on 16 vCPUs (AMD EPYC)."]}